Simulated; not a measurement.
{"formula": "YAuSnSeS2", "space_group": "Cmcm", "property": "electric field gradients and quadrupole couplings", "method": {"name": "r²SCAN+rVV10", "program": "dft", "known_error": "These runs use's own PAW data, which differ from the ground state's."}, "notes": ["The gradients are for atoms at rest. Vzz is the tensor's principal value of largest size. A coupling is the size of eQVzz/h, for the isotope's tabulated quadrupole moment Q (Stone, IAEA, INDC(NDS)-0833, 2021).", "Spin–orbit coupling is left out, which can move the gradients at and beside Au and Sn. In our tests it moved some heavy elements' by next to nothing, and Bi's in Bi₂Se₃ by over half."], "caution": "The crystal's structure or ground state is in some doubt; see the notes after the results.", "values": {"sites": {"Y": {"Vzz_1e21_V_per_m2": 5.4, "asymmetry": 0.14}, "Au": {"Vzz_1e21_V_per_m2": -42.1, "asymmetry": 0.1, "Vzz_axis": "along c (towards a neighbouring S)", "isotope": "197Au", "quadrupole_coupling_size_MHz": 557, "highest_NQR_line_MHz": 279}, "Sn": {"Vzz_1e21_V_per_m2": 21.7, "asymmetry": 0.18}, "Se": {"Vzz_1e21_V_per_m2": -16.3, "asymmetry": 0.33}, "S": {"Vzz_1e21_V_per_m2": 12.1, "asymmetry": 0.2, "isotope": "33S", "quadrupole_coupling_size_MHz": 20.3, "highest_NQR_line_MHz": 10.2}}}, "structure": {"cell": {"a": 4.072, "b": 14.024, "c": 10.43}, "sites": [["Y", "4a", 0, 0, 0], ["Au", "4c", 0, 0.3531, 0.25], ["Sn", "4c", 0, 0.7028, 0.25], ["Se", "4c", 0, 0.0676, 0.25], ["S", "8f", 0, 0.3684, 0.0257]], "relaxed_in": "r²SCAN+rVV10", "starting_structure": "a calculated one from the Open Quantum Materials Database"}, "ground_state": {"method": "r²SCAN+rVV10", "program": "dft", "energy_above_hull_meV_per_atom": 112, "magnetic_order": "none"}, "notes_on_the_results": {"notes": ["By Löwdin's projections in the DFT code, Au's d orbitals hold 9.61 electrons, and dxy + dx²−y² − (dxz + dyz)/2 − dz² is +0.20, with z along the axis of Vzz. These counts move charge from anions to cations, so they compare only between sites with like neighbours, and to about 0.03 electron. A positive imbalance makes Vzz more positive, but uneven p orbitals, which aren't counted, often outweigh it.", "The gradient at Au is less sure than the known error says. Those of linear gold(I) were 11 to 38% too small, and those of square-planar gold(III) up to 1.9 mm/s off, most of all where the measured one is near zero.", "The remaining notes are on the crystal's structure and ground state.", "At its size, the gap in r²SCAN+rVV10 is typically 20 to 40% too narrow, by our tests, and can be under half the real one."]}, "run_times": {"this_property": ["r²SCAN+rVV10 single point with electric field gradients (12 atoms, 144 k-points): 25 s on 4 vCPUs (Intel Xeon).", "r²SCAN+rVV10 single point (12 atoms, 144 k-points): 41 s on 4 vCPUs (AMD EPYC).", "Together these used 4.4 vCPU-minutes."]}}